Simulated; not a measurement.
{"formula": "In2Se5", "space_group": "I4/m", "property": "Bader charges", "method": {"name": "r²SCAN+rVV10, with Bader's analysis of the density", "program": "our DFT code", "known_error": "In our tests on over 100 crystals, our DFT code's and VASP's mean charges of an element differed by 0.01 e in the median, and by about 0.3 e at most, in perchlorates, where our DFT code's match a calculation with all the electrons."}, "notes": ["Sites are numbered by element in the order of the structure's list, and are given only where an element's atoms differ by 0.05 e or more.", "A Bader charge is not an oxidation state: in a salt it's usually smaller, and in an alloy it also counts how the atoms share the space.", "Our own script averages the atoms' charges, and gives any maximum of the density on a bond between two like atoms of a non-metal or metalloid to those atoms.", "The remaining notes are on the crystal's structure and ground state.", "The gap in r²SCAN+rVV10 is typically 20 to 30% too narrow, by our tests."], "caution": "The crystal's structure or ground state is in some doubt; see the notes after the results.", "structure": {"cell": {"a": 7.345, "c": 7.001}, "sites": [["In", "4d", 0, 0.5, 0.25], ["Se", "2a", 0, 0, 0], ["Se", "8h", 0.1874, 0.3115, 0]], "relaxed_in": "r²SCAN+rVV10", "starting_structure": "a calculated one from the Open Quantum Materials Database"}, "values": {"mean_charges_e": {"In": 1.15, "Se": -0.46}, "charges_of_unlike_sites_e": {"Se1": 0.12, "Se2": -0.6}, "mean_basin_volumes_Å3": {"In": 18.8, "Se": 30.3}}, "ground_state": {"method": "r²SCAN+rVV10", "program": "our DFT code", "energy_above_hull_meV_per_atom": 43, "magnetic_order": "none"}, "notes_on_the_results": {"notes": ["The remaining notes are on the crystal's structure and ground state.", "Another structure of this formula, one built by analogy with a form of In₂Te₅, in space group Cc, lies 24 meV per atom below the crystal."]}, "run_times": {"this_property": ["Our DFT code, r²SCAN+rVV10 single point with Bader charges (7 atoms, 192 k-points): 20 s on 4 vCPUs (AMD EPYC)."]}}